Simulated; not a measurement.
{"formula": "Pd2GeO6", "space_group": "C2/m", "property": "refractive index and optical absorption", "method": {"name": "r²SCAN+rVV10 by independent particles, moved to HSE06's gap, without excitons, local fields, phonons or spin–orbit coupling", "program": "dft", "known_error": "In our tests on 54 crystals with direct gaps over 1.2 eV, it missed the refractive index measured below the gap by 3% on average, while Abbe numbers were about a quarter too high, and absorption near the edge was often only half the measured."}, "notes": ["Local fields would lower the index and the absorption most for light polarised perpendicular to its layers. In our tests on four layered semiconductors, that index less the one within the layers was 0.2 to 0.6 too high, so a large birefringence may be half the real one, and a small one many times too small or of the wrong sign.", "If this gap lies between the filled and the empty d levels of Pd, excitations within that shell can absorb light far below it.", "The onsets share the error of HSE06's gap. We have no test on such crystals, and in our tests on nine compounds of Pd, Pt or Ir without moments, none an oxide, fluoride or chloride, HSE06 missed the measured gap by 0.3 eV on average, either way.", "Coordinates of k are in the reciprocal axes of the conventional cell.", "The remaining notes are on the crystal's structure and ground state.", "In our tests on compounds of Rh, Ir, Pd, Pt or Au with oxygen or a halogen, the gap in r²SCAN+rVV10 was typically 30 to 50% narrower than HSE06's, which may itself be too wide."], "structure": {"cell": {"a": 12.231, "b": 2.971, "c": 5.565, "beta": 96.67}, "sites": [["Pd", "4i", 0.3362, 0, 0.6696], ["Ge", "2a", 0, 0, 0], ["O", "4i", 0.1545, 0, 0.0885], ["O", "4i", 0.1725, 0, 0.5713], ["O", "4i", 0.4984, 0, 0.7743]], "relaxed_in": "r²SCAN+rVV10", "starting_structure": "a calculated one from the Alexandria database"}, "values": {"refractive_index_at_long_wavelengths": 2.56, "electronic_permittivity": 6.55, "refractive_index_at_589_nm": 2.73, "refractive_index_at_589_nm_by_polarisation": {"at 40° from c": 2.3, "along b": 2.86, "at 47° from a": 2.97}, "birefringence_at_long_wavelengths": 0.58, "birefringence_at_589_nm": 0.669, "abbe_number": 12, "onset_of_direct_absorption_at_1_per_μm_eV": 3.22, "onset_above_band_gap_eV": 0.38, "onset_of_direct_absorption_at_10_per_μm_eV": 3.58, "direct_absorption_at_589_nm_per_μm": 0, "efficiency_of_an_ideal_solar_cell_0.5_μm_thick_by_direct_absorption_percent": 2.3}, "ground_state": {"method": "r²SCAN+rVV10", "program": "dft", "energy_above_hull_meV_per_atom": 76, "magnetic_order": "none"}, "notes_on_the_results": {"notes": ["Every transition is moved up by 1.34 eV, which makes the least direct gap 3.20 eV, as in HSE06. The band gap in HSE06 is 2.84 eV, and without phonons nothing is absorbed between the two.", "The transition across r²SCAN+rVV10's least direct gap, at a point near k = (0.28, 0, 0), is weak: its Kane energy 2|p|²/m is 0.12 eV, as a mean over polarisations. The first transition at that point whose mean Kane energy is 1 eV or more lies 2.15 eV higher.", "Some polarisation reaches 1 per μm at 3.20 eV, and at 3.45 eV all of them do, a spread of 0.25 eV. The first polarisation lies at 8° from a and the last along b, 90° apart.", "Up to 10 eV, the mean ε₂, smoothed, has a peak of 13 at 5.0 eV.", "Sunlight (AM1.5G) offers 2.8 mA/cm² above the band gap of 2.84 eV, of which a film 500 nm thick on a mirror, with no reflection at its front, absorbs 1.0 by direct transitions. With only the radiative loss of a perfect absorber with that gap, a film's efficiency would be 2.3%. With so indirect a gap a real film also absorbs with a phonon's help, as silicon does, and could be far more efficient."]}, "run_times": {"this_property": ["HSE06 single point with band energies (9 atoms, 96 k-points, bands at 7 k-points): 17 s on 16 vCPUs (AMD EPYC).", "r²SCAN+rVV10 single point with independent-particle optics, 2 runs (9 atoms, 200 k-points): 22 s (1 k-point for the optics, 23 empty bands) and 7.2 min (35 empty bands) on 4 vCPUs (AMD EPYC).", "Together these used 35 vCPU-minutes."]}}